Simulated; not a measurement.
{"formula": "Tl2GeSe3", "space_group": "P-1", "property": "spin–orbit splittings at the band edges", "method": {"name": "r²SCAN with spin–orbit coupling", "program": "dft", "known_error": "In our tests on 11 semiconductors with no atom heavier than tellurium, r²SCAN's split-off energies were typically 5% under the measured ones (in Carrier and Wei, arXiv:cond-mat/0403409), while its gaps are usually too narrow, and its spin splittings have had only one test against measurement (Sakano et al., arXiv:1205.3005)."}, "notes": ["The bands, and so the gap, were made self-consistent with spin–orbit coupling, with no atom moved.", "The crystal has an inversion, which with time reversal keeps every level twofold, so no band's spins are split.", "Coordinates of k are in the reciprocal axes of the conventional cell.", "The remaining notes are on the crystal's structure and ground state.", "The gap in r²SCAN+rVV10 is typically 20 to 30% too narrow, by our tests."], "structure": {"cell": {"a": 6.893, "b": 6.885, "c": 8.728, "alpha": 91.09, "beta": 110.97, "gamma": 113.61}, "sites": [["Tl", "2i", 0.1126, 0.4422, 0.3322], ["Tl", "2i", 0.2503, 0.1778, 0.8938], ["Ge", "2i", 0.4318, 0.0483, 0.3126], ["Se", "2i", 0.2245, 0.9656, 0.4932], ["Se", "2i", 0.2357, 0.7755, 0.0794], ["Se", "2i", 0.4842, 0.6025, 0.7353]], "relaxed_in": "r²SCAN+rVV10", "starting_structure": "a calculated one from the Materials Project"}, "values": {"r²SCAN_gap_without_the_coupling_eV": 1.26, "r²SCAN_gap_with_the_coupling_eV": 1.22, "valence_top_at": "near k = (0.57, −0.3, 0.02)", "conduction_bottom_at": "near k = (0, 0.21, −0.52)", "valence_spin_splitting_meV": 0, "valence_spin_splitting_coefficient_α_eV_Å": 0, "conduction_spin_splitting_meV": 0, "conduction_spin_splitting_coefficient_α_eV_Å": 0}, "measured": ["Measured: band gap 1.7 eV (triclinic)."], "ground_state": {"method": "r²SCAN+rVV10", "program": "dft", "energy_above_hull_meV_per_atom": 0, "magnetic_order": "none"}, "notes_on_the_results": {"notes": ["Without the coupling, neither edge is a threefold level that lies clear of the other bands, so no split-off energy is given."]}, "run_times": {"this_property": ["r²SCAN single point (12 atoms, 36 k-points): 15 s on 4 vCPUs (AMD EPYC).", "r²SCAN single point (12 atoms, 120 k-points): 12 s on 16 vCPUs (AMD EPYC).", "r²SCAN single point with band energies, 3 runs (12 atoms, 36 k-points): from 11 s (bands at 75 k-points) to 15 s (bands at 106 k-points) on 16 vCPUs (AMD EPYC), summing to 39 s.", "r²SCAN+SOC single point with band energies (12 atoms, 36 k-points, with a search for the band edges over many further k-points): 24 s on 16 vCPUs (AMD EPYC).", "Together these used 21 vCPU-minutes."]}}